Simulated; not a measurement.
{"formula": "GaN", "space_group": "P6_3mc", "property": "point defect", "of": {"defect": "Se on N's site"}, "method": {"name": "r²SCAN supercell at one k-point, searched from several starting structures in PBEsol, corrected for its size, and set against HSE06's band edges, with the energies of the states that are stable or nearly so from a larger supercell of 140 atoms", "program": "VASP 6.6.1, with our DFT code for the band edges and the permittivity, and pydefect 0.10.1 for the correction", "known_error": "This sort of defect wasn't checked systematically, but donors' levels deeper than 0.1 eV were 0.4 eV from measured ones on average, and anion vacancies' 0.6 eV; formation energies were 0.5 eV off for Schottky and Frenkel pairs, nearly all in halides, and a like calculation of neutral oxygen vacancies was 0.8 eV off; those tests had no larger supercell."}, "notes": ["Charges from +1 to −1 were calculated, in a supercell of 72 atoms whose images lie 9.5 Å apart. There, at one mean-value k-point, away from Γ, VASP relaxed ten defect structures with PBEsol, and then, with r²SCAN, the best at each charge that the defect held. A relaxation stops, often at its first step in the second functional, once it is predicted to gain under 4 meV more in the first or 8 meV in the second, and that gain is counted. One that runs out of steps may have up to 50 meV left. The size correction (after Kumagai and Oba) uses a static permittivity of 9.6 to 10.6 by axis.", "The remaining notes are on the crystal's structure and ground state.", "The gap in r²SCAN is typically 20 to 30% too narrow, by our tests."], "caution": "Some of these results are doubtful; see the notes after them.", "values": {"host_band_gap_eV": 3.2, "stable_charges": [1, 0], "further_charges_may_be_stable": true, "transition_levels": [{"charges": "+1/0", "above_valence_band_eV": 3.17, "below_conduction_band_eV": 0.03, "kind": "shallow donor"}], "formation_energy_with_fermi_level_at_valence_band_top_eV": {"+1": 0.45, "0": 3.62}, "formation_energy_with_fermi_level_in_mid_gap_eV": 2.04, "growth_for_these_energies": {"favours_the_defect": "most", "chemical_potentials_from_elements_at_0_K_eV": {"Se": -1.39, "N": -1.31}, "in_equilibrium_with": ["solid GaSe from the Materials Project"]}}, "structure": {"cell": {"a": 3.183, "c": 5.183}, "sites": [["Ga", "2b", "1/3", "2/3", 0], ["N", "2b", "1/3", "2/3", 0.3768]], "relaxed_in": "r²SCAN", "starting_structure": "a calculated one from the Materials Project"}, "ground_state": {"method": "r²SCAN", "program": "our DFT code", "energy_above_hull_meV_per_atom": 0, "magnetic_order": "none"}, "notes_on_the_results": {"notes": ["Aligned by the mean electrostatic potential, HSE06's valence-band top lies 0.56 eV below r²SCAN's, and its conduction-band bottom 0.30 eV above r²SCAN's, whose gap is 2.34 eV with the supercell's settings. Unless it is said below, a deep level stays put while those edges move, so its depth changes by that edge's shift.", "With r²SCAN, VASP also relaxed the states that are stable or nearly so in a larger supercell, of 140 atoms whose images lie 12.2 Å apart, and corrected them likewise. That changed their energies by −0.26 eV at +1. The results include those changes, while the structures and any other state's energy are the first cell's. Counting from the valence-band top, the first cell alone gave (+1/0) shallow, about 0.027 eV from the conduction-band bottom by a hydrogen-like model. A still larger cell might move the formation energy by up to as much again, either way.", "The level (+1/0) is shallow: no deeper state of its electron was found by a search that began in PBEsol, and a hydrogen-like model with a calculated band mass of 0.19 free-electron masses binds it by roughly 0.027 eV.", "At a charge of +1, it has 4 Ga at 2.29 to 2.33 Å, where N had 4 Ga at 1.95 Å.", "At a charge of −1 the extra electrons spread widely from each of the search's usual starting structures that settled in PBEsol, whose conduction band lies too low. So three distorted starting structures were relaxed again at a k-point where that band lies 1.28 eV higher. None gave a settled structure with those electrons localised in the gap. A DX centre isn't ruled out.", "N₂ is taken as no richer than at 1000 K and 1 bar, and all else is at 0 K. The supercell's shape and volume were held, and the strain around this Se reaches its images, so the formation energies may be too high or too low.", "Only the nearest neighbours are listed, so longer bonds may be left out. HSE06 often makes so wide a gap too narrow, by a few tenths of an eV or, in the widest, by over 2 eV, so levels may lie further from one edge or both than is given, and one just inside the true gap may be missed. The edges' error also passes into the formation energies of charged states, and of those with a shallow or localised carrier.", "The functionals r²SCAN, HSE06 and DD-RSH-CAM agree that this defect can turn positive (a donor level), and that it is stable at a charge of +1 and 0. A level counts here however deep it is, and needn't dope the crystal. Further charges may be stable in each. The one level that can be compared is (+1/0): r²SCAN, HSE06 and DD-RSH-CAM make it shallow by the same hydrogen-like model, and differ by under 1% of the gap. These results aren't independent: each hybrid starts from r²SCAN's structures and spins and tries no other charge, and r²SCAN takes HSE06's band edges."]}, "run_times": {"this_property": ["Our DFT code, r²SCAN single point (4 atoms, 245 k-points): 5 s on 4 vCPUs (AMD EPYC).", "Our DFT code, HSE06 single point (4 atoms, 245 k-points): 9 s on 16 vCPUs (AMD EPYC).", "Our DFT code, r²SCAN single point with band energies (4 atoms, 486 k-points, bands at 4 k-points): 3 s on 4 vCPUs (AMD EPYC).", "Our DFT code, r²SCAN DFPT Γ-point phonons, permittivity and Born charges with their ground state (4 atoms, 486 k-points, further k-points of its own for the field's response): 17 s on 4 vCPUs (AMD EPYC).", "pydefect, finite-size charge corrections, 10 runs: 3 to 4 s each on 4 vCPUs (AMD EPYC), summing to 31 s.", "Its runs, timed or not, include those on the perfect crystal, and any on an element, but not those behind its hull of competing phases."]}}